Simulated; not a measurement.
{"series": "The ions of MoClL (L neutral), in the gas", "what_changes": "the ligand L", "about": "These values are gathered from the members' own records, and the series may have further members that aren't given here. A pair of members is compared in the methods that have both. The methods disagree on it if two put it in opposite orders, each by more than any stated margin, and it's otherwise too close to tell if one is within that margin. Signs are counted likewise. A percentage is null where the mean size is within the margin. Agreement between methods doesn't show that they're right.", "quantities": [{"quantity": "the vertical ionisation energy, in eV", "methods_and_checks": ["Single points in PySCF, in a triple-zeta basis with diffuse functions (quadruple zeta for CCSD(T)), on ωB97X-D3(BJ) structures, with a shared spin–orbit shift and, unless the value is vertical, zero-point energy. A member may never have been made. The check that follows covers only the members that are marked as within it. On 24 measured vertical ionisation energies of transition metals' compounds (d⁰ and d¹⁰ halides and oxides, metallocenes and two carbonyls), ωB97M-V is off by a mean of 0.22 eV (2.3%), which passes the limit of 5% that was set beforehand, as do its trends."], "members": [{"member": "MoCl(CO) (L = CO, carbonyl)", "ωB97M-V": 8.35, "PBE0-D3(BJ)": 8.52, "r²SCAN-D4": 8.68, "B2GP-PLYP-D3(BJ)": 8.43, "CCSD(T)": 8.52}, {"member": "MoCl(PMe3) (L = PMe3, trimethylphosphine)", "ωB97M-V": 7.09, "PBE0-D3(BJ)": 7.21, "r²SCAN-D4": 7.38, "B2GP-PLYP-D3(BJ)": 7.18, "CCSD(T)": 7.31}, {"member": "MoCl(NCMe) (L = NCMe, acetonitrile)", "note": "The quartet of MoCl(NCMe) lies too close to its sextet to be sure of its spin.", "ωB97M-V": 6.93, "PBE0-D3(BJ)": 7.16, "r²SCAN-D4": 7.37, "B2GP-PLYP-D3(BJ)": 7.06, "CCSD(T)": 7.17}], "agreement": {"margin": 0.05, "all methods": {"on_each_member's_sign": {"agree": 3, "disagree": 0}, "on_each_pair's_order": {"agree": 2, "disagree": 0, "too_close_to_tell": 1}}, "PBE0-D3(BJ) against ωB97M-V": {"on_each_member's_sign": {"agree": 3, "disagree": 0}, "on_each_pair's_order": {"agree": 2, "disagree": 0, "too_close_to_tell": 1}, "mean_difference": 0.173, "mean_absolute_difference_as_percent_of_the_mean_size": 2.3, "mean_absolute_difference_in_changes_between_members_as_percent_of_their_mean_size": 7.7}, "r²SCAN-D4 against ωB97M-V": {"on_each_member's_sign": {"agree": 3, "disagree": 0}, "on_each_pair's_order": {"agree": 2, "disagree": 0, "too_close_to_tell": 1}, "mean_difference": 0.353, "mean_absolute_difference_as_percent_of_the_mean_size": 4.7, "mean_absolute_difference_in_changes_between_members_as_percent_of_their_mean_size": 10.6}, "B2GP-PLYP-D3(BJ) against ωB97M-V": {"on_each_member's_sign": {"agree": 3, "disagree": 0}, "on_each_pair's_order": {"agree": 3, "disagree": 0}, "mean_difference": 0.1, "mean_absolute_difference_as_percent_of_the_mean_size": 1.3, "mean_absolute_difference_in_changes_between_members_as_percent_of_their_mean_size": 3.5}, "CCSD(T) against ωB97M-V": {"on_each_member's_sign": {"agree": 3, "disagree": 0}, "on_each_pair's_order": {"agree": 3, "disagree": 0}, "mean_difference": 0.21, "mean_absolute_difference_as_percent_of_the_mean_size": 2.8, "mean_absolute_difference_in_changes_between_members_as_percent_of_their_mean_size": 4.9}}}, {"quantity": "the adiabatic ionisation energy, in eV", "methods_and_checks": ["Single points in PySCF, in a triple-zeta basis with diffuse functions (quadruple zeta for CCSD(T)), on ωB97X-D3(BJ) structures, with a shared spin–orbit shift and, unless the value is vertical, zero-point energy. A member may never have been made. Each ion has the lowest form that any start reached. Other isomers weren't searched for, and may lie lower. The check that follows covers only the members that are marked as within it. On 23 measured adiabatic ionisation energies of transition metals' compounds (small oxides, carbonyls, Cp compounds and three monofluorides), ωB97M-V is off by a mean of 0.22 eV (2.9%), which passes the limit of 5% that was set beforehand, as do its trends."], "members": [{"member": "MoCl(CO) (L = CO, carbonyl)", "ωB97M-V": 7.93, "PBE0-D3(BJ)": 8.08, "r²SCAN-D4": 8.16, "B2GP-PLYP-D3(BJ)": 7.97, "CCSD(T)": 8.05}, {"member": "MoCl(PMe3) (L = PMe3, trimethylphosphine)", "ωB97M-V": 6.41, "PBE0-D3(BJ)": 6.41, "r²SCAN-D4": 6.43, "B2GP-PLYP-D3(BJ)": 6.4, "CCSD(T)": 6.57}, {"member": "MoCl(NCMe) (L = NCMe, acetonitrile)", "note": "The quartet of MoCl(NCMe) lies too close to its sextet to be sure of its spin.", "ωB97M-V": 6.67, "PBE0-D3(BJ)": 6.82, "r²SCAN-D4": 6.88, "B2GP-PLYP-D3(BJ)": 6.74, "CCSD(T)": 6.86}], "agreement": {"margin": 0.05, "all methods": {"on_each_member's_sign": {"agree": 3, "disagree": 0}, "on_each_pair's_order": {"agree": 3, "disagree": 0}}, "PBE0-D3(BJ) against ωB97M-V": {"on_each_member's_sign": {"agree": 3, "disagree": 0}, "on_each_pair's_order": {"agree": 3, "disagree": 0}, "mean_difference": 0.1, "mean_absolute_difference_as_percent_of_the_mean_size": 1.4, "mean_absolute_difference_in_changes_between_members_as_percent_of_their_mean_size": 9.9}, "r²SCAN-D4 against ωB97M-V": {"on_each_member's_sign": {"agree": 3, "disagree": 0}, "on_each_pair's_order": {"agree": 3, "disagree": 0}, "mean_difference": 0.153, "mean_absolute_difference_as_percent_of_the_mean_size": 2.2, "mean_absolute_difference_in_changes_between_members_as_percent_of_their_mean_size": 13.8}, "B2GP-PLYP-D3(BJ) against ωB97M-V": {"on_each_member's_sign": {"agree": 3, "disagree": 0}, "on_each_pair's_order": {"agree": 3, "disagree": 0}, "mean_difference": 0.0333, "mean_absolute_difference_as_percent_of_the_mean_size": 0.6, "mean_absolute_difference_in_changes_between_members_as_percent_of_their_mean_size": 5.3}, "CCSD(T) against ωB97M-V": {"on_each_member's_sign": {"agree": 3, "disagree": 0}, "on_each_pair's_order": {"agree": 3, "disagree": 0}, "mean_difference": 0.157, "mean_absolute_difference_as_percent_of_the_mean_size": 2.2, "mean_absolute_difference_in_changes_between_members_as_percent_of_their_mean_size": 4.6}}}, {"quantity": "the adiabatic electron affinity, in eV", "methods_and_checks": ["Single points in PySCF, in a triple-zeta basis with diffuse functions (quadruple zeta for CCSD(T)), on ωB97X-D3(BJ) structures, with a shared spin–orbit shift and, unless the value is vertical, zero-point energy. A member may never have been made. Each ion has the lowest form that any start reached. Other isomers weren't searched for, and may lie lower. The check that follows covers only the members that are marked as within it. On 36 measured adiabatic electron affinities of transition metals' compounds (mostly oxides and carbonyls, with only two halides), ωB97M-V is off by a mean of 0.20 eV (9.8%), which passes the limit of 12% that was set beforehand, as do its trends."], "members": [{"member": "MoCl(CO) (L = CO, carbonyl)", "ωB97M-V": 1.29, "PBE0-D3(BJ)": 1.44, "r²SCAN-D4": 1.48, "B2GP-PLYP-D3(BJ)": 1.31, "CCSD(T)": 1.47}, {"member": "MoCl(PMe3) (L = PMe3, trimethylphosphine)", "note": "In the reference determinant of B2GP-PLYP-D3(BJ), MoCl(PMe3)⁻ is a mixture of spins (⟨S²⟩ is 6.79, against 6.00 for a pure quintet), which makes B2GP-PLYP-D3(BJ) less sure. In B2GP-PLYP-D3(BJ), MoCl(PMe3)⁻ slid away from the electronic state that it started in.", "ωB97M-V": 0.48, "PBE0-D3(BJ)": 0.25, "r²SCAN-D4": 0.26, "B2GP-PLYP-D3(BJ)": 0.16, "CCSD(T)": 0.48}, {"member": "MoCl(NCMe) (L = NCMe, acetonitrile)", "note": "MoCl(NCMe)⁻ has 1 stretched or broken Mo–N bond (3.32 Å), 1 stretched or broken C–C bond (3.10 Å) and 2 new Mo–C contacts at a bonding distance (2.14, 2.16 Å). So this value isn't comparable with an intact ion's. That form came from a start with a ligand already split, which anions with most other ligands didn't have. The quartet of MoCl(NCMe) lies too close to its sextet to be sure of its spin.", "ωB97M-V": 2.54, "PBE0-D3(BJ)": 2.28, "r²SCAN-D4": 2.33, "B2GP-PLYP-D3(BJ)": 2.47, "CCSD(T)": 2.55}], "agreement": {"margin": 0.05, "all methods": {"on_each_member's_sign": {"agree": 3, "disagree": 0}, "on_each_pair's_order": {"agree": 3, "disagree": 0}}, "PBE0-D3(BJ) against ωB97M-V": {"on_each_member's_sign": {"agree": 3, "disagree": 0}, "on_each_pair's_order": {"agree": 3, "disagree": 0}, "mean_difference": -0.113, "mean_absolute_difference_as_percent_of_the_mean_size": 14.8, "mean_absolute_difference_in_changes_between_members_as_percent_of_their_mean_size": 19.9}, "r²SCAN-D4 against ωB97M-V": {"on_each_member's_sign": {"agree": 3, "disagree": 0}, "on_each_pair's_order": {"agree": 3, "disagree": 0}, "mean_difference": -0.08, "mean_absolute_difference_as_percent_of_the_mean_size": 14.4, "mean_absolute_difference_in_changes_between_members_as_percent_of_their_mean_size": 19.9}, "B2GP-PLYP-D3(BJ) against ωB97M-V": {"on_each_member's_sign": {"agree": 3, "disagree": 0}, "on_each_pair's_order": {"agree": 3, "disagree": 0}, "mean_difference": -0.123, "mean_absolute_difference_as_percent_of_the_mean_size": 9.5, "mean_absolute_difference_in_changes_between_members_as_percent_of_their_mean_size": 16.5}, "CCSD(T) against ωB97M-V": {"on_each_member's_sign": {"agree": 3, "disagree": 0}, "on_each_pair's_order": {"agree": 3, "disagree": 0}, "mean_difference": 0.0633, "mean_absolute_difference_as_percent_of_the_mean_size": 4.4, "mean_absolute_difference_in_changes_between_members_as_percent_of_their_mean_size": 8.7}}}, {"quantity": "the peak of the total cross section for ionisation by electrons, in Å²", "methods_and_checks": ["The binary-encounter-Bethe (BEB) model, on PySCF's Hartree–Fock orbitals with its threshold moved to DFT's ionisation energy, or on G₀W₀'s levels from ωB97X-D3(BJ). Both have core potentials beyond Ne. On 1 measured peak cross section of a transition metal's compound, BEB on Hartree–Fock's levels is off by 0.30 Å² (2.0%), but that is too few to judge."], "members": [{"member": "MoCl(CO) (L = CO, carbonyl)", "BEB on Hartree–Fock's levels": 10.9, "BEB on G₀W₀'s levels": 12.6}, {"member": "MoCl(PMe3) (L = PMe3, trimethylphosphine)", "BEB on Hartree–Fock's levels": 21.0, "BEB on G₀W₀'s levels": 24.4}, {"member": "MoCl(NCMe) (L = NCMe, acetonitrile)", "note": "The quartet of MoCl(NCMe) lies too close to its sextet to be sure of its spin.", "BEB on Hartree–Fock's levels": 15.5, "BEB on G₀W₀'s levels": 18.0}], "agreement": {"BEB on G₀W₀'s levels against BEB on Hartree–Fock's levels": {"on_each_member's_sign": {"agree": 3, "disagree": 0}, "on_each_pair's_order": {"agree": 3, "disagree": 0}, "mean_difference": 2.53, "mean_absolute_difference_as_percent_of_the_mean_size": 16.0, "mean_absolute_difference_in_changes_between_members_as_percent_of_their_mean_size": 16.8}}}, {"quantity": "the mean static electronic polarisability, in Å³", "methods_and_checks": ["ωB97M-V without its VV10 term, in PySCF, with all electrons in x2c-TZVPPall and diffuse functions. The polarisability is the electronic part alone, from the dipole in small static fields. The check that follows covers only the members that are marked as within it. On 16 measured polarisabilities (of hydrides, halides, three metallocenes and OsO4), ωB97M-V is off by a mean of 0.31 Å³ (3.6%), which passes the limit of 6% that was set beforehand, as do its trends."], "members": [{"member": "MoCl(CO) (L = CO, carbonyl)", "ωB97M-V": 11.8}, {"member": "MoCl(PMe3) (L = PMe3, trimethylphosphine)", "ωB97M-V": 19.4}, {"member": "MoCl(NCMe) (L = NCMe, acetonitrile)", "note": "The quartet of MoCl(NCMe) lies too close to its sextet to be sure of its spin.", "ωB97M-V": 15.7}]}]}